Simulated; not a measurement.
{"formula": "Au3SbTe", "space_group": "R3m", "property": "optical response and colour of a metal", "method": {"name": "r²SCAN+rVV10", "program": "dft", "known_error": "In our tests on 21 metals, its reflectance near 633 nm missed the measured one by 4 percentage points in the median, but by 19 to 28 in copper, TiN and AuAl₂, and in an earlier test by 38 in VN."}, "notes": ["The spectrum is that of independent particles, without local fields or spin–orbit coupling. The free electrons' damping isn't calculated, but taken as 0.1 eV. The transitions between bands are smeared by 0.1 eV, and their lifetimes, which would smooth peaks and dips, are left out.", "A reflectance is a flat surface's at normal incidence, and the colour is that of its mirror reflection in daylight. They and ε are means over polarisations. The film is free-standing and has that mean ε, and the sunlight is AM1.5G. The sphere is far smaller than the wavelength, and a value for a range is a mean over photon energy. The dip is the lowest clear local minimum from 390 to 750 nm, and its place is only rough.", "r²SCAN+rVV10 puts the filled d bands of Au too high, so any transitions from them begin too low, in a true metal by some tenths of an eV."], "caution": "Some of these results are doubtful; see the notes after them.", "values": {"unscreened_plasma_energy_of_free_electrons_eV": null, "polarisation_of_plasmon_and_onset": "none, as they are those of the mean ε", "lowest_plasmon_eV": null, "interband_onset_eV": null, "reflectance_percent": {"450 nm": 42, "550 nm": 47, "633 nm": 46, "650 nm": 45}, "permittivity_at_633_nm": {"ε1": 22, "ε2": 12}, "dip_in_reflectance": {"wavelength_nm": 480, "reflectance_percent": 42}, "interband_ε2": {"0.5 eV": 6.6, "0.75 eV": 5.5, "1 eV": 4.7, "1.25 eV": 3.6, "1.5 eV": 3.2, "2 eV": 14, "3 eV": 14, "5 eV": 8.7}, "colour_CIELAB": {"L*": 74, "a*": -1, "b*": 5, "C*": 5}, "sunlight_absorbed_by_an_opaque_piece_percent": 59, "daylight_through_a_10_nm_film_percent": 24, "width_of_hyperbolic_range_eV": 0.0, "absorption_of_a_small_sphere_in_water_um2_per_um3": {"400 to 700 nm": 9.0, "700 to 1350 nm": 1.8}, "mean_interband_ε2_from_800_to_2500_nm": 4.6}, "structure": {"cell": {"a": 8.464, "c": 6.621}, "sites": [["Au", "9b", 0.1657, 0.8343, 0], ["Sb", "3a", 0, 0, 0.4386], ["Te", "3a", 0, 0, 0.8608]], "relaxed_in": "r²SCAN+rVV10", "starting_structure": "a calculated one from the Alexandria database"}, "ground_state": {"method": "r²SCAN+rVV10", "program": "dft", "energy_above_hull_meV_per_atom": 131, "magnetic_order": "none"}, "notes_on_the_results": {"notes": ["In this method it is a semimetal, whose few free carriers depend on how the Fermi level is smeared. Their plasma energy comes out about 1.1 eV (0.5 across c and 1.7 along c), which is too rough to count as a value, and the plasmon gets none either.", "Up to 8 eV, the mean ε₂ of the transitions between bands has local peaks of 6.5 at 0.5 eV and 20 at 2.2 eV. It is already over 1 at 0.3 eV, the lowest energy that is looked at, so no onset is given.", "At 633 nm, depending on the polarisation, it reflects 48% across c and 44% along c, a contrast of 4 points.", "The absorption of a small sphere of it in water has no strong, clear peak between 0.5 and 5 eV, but rises to 64 μm² per μm³ by 5 eV. The sphere's plasmon needs ε₁ near −3.5 and a small ε₂.", "From 3.70 eV to 4.32 eV, ε₁ is negative for one polarisation and positive for another. But to count as hyperbolic it has to be larger in size than ε₂ in both, and no such range is 0.05 eV wide. Within that stretch it comes nearest at 3.96 eV, where ε is 2.5 + 15i across c and −1.1 + 12i along c."]}, "run_times": {"this_property": ["r²SCAN+rVV10 single point with independent-particle optics (5 atoms, 7×7×7 k-mesh, 82 bands, k·p interpolation between the k-points): 52 s on 4 vCPUs (AMD EPYC)."]}}